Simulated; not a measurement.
{"formula": "CaFe2AmO6", "space_group": "P2_1", "property": "relaxed structure and formation energy", "method": {"name": "r²SCAN+U (U = 2.5 eV on Fe)", "program": "dft", "known_error": "On oxides and halides with a U in our tests, it missed measured formation enthalpies by 0.03 eV per atom and volumes by 1% on average."}, "notes": ["DFT took every step of the relaxation. No distortion of lower symmetry was looked for, except any that an order of spins or orbitals brings, so the crystal may be unstable against one.", "The values with spin–orbit coupling rest on a further run, with no atom moved and the spins started along c. All the others leave it out. With Pa to Cm we haven't tested the coupling's effect on the formation energy against measurement, and it can differ much between functionals and between programs.", "The hull is built from a list of measured and predicted phases of these elements, in the same method. Most of those were relaxed by a learned potential and then loosely by DFT, which in a few left the potential's cell as it was.", "The energies of the metals with a U, and of O₂, F₂ and Cl₂, each have a shift that is fitted to measured formation enthalpies.", "The density takes Am's mass number as 243.", "A label such as Fe1 counts that element's sites, in the structure's order.", "Nearly all the compounds of Am from which the hull is built are copies of like elements' compounds, so a missing competing phase is likelier than usual.", "A partly filled 5f shell has several states in r²SCAN, and a calculation can end in one that is up to 0.1 eV per atom above the lowest, with another gap and another ranking of the magnetic orders. An order of the 5f electrons can distort a crystal far more here than it really does: in our tests it strained a cubic one by 3.5%. In our tests against measurement, r²SCAN bound trivalent americium too weakly, by about 0.8 eV for each Am atom, and tetravalent by 0.4. So it can make americium divalent where it really isn't.", "The moments on americium are the spins alone, without the orbital moment. In trivalent americium, the usual kind, the orbital moment cancels the spin, so americium may really have no moment.", "Americium has no stable isotope, so this crystal is radioactive.", "With spin–orbit coupling a gap in r²SCAN+U is usually too narrow, so it needn't be nearer the real one than the gap without.", "r²SCAN+U can choose the wrong magnetic order, or give one to a crystal that really has none."], "structure": {"cell": {"a": 5.354, "b": 7.681, "c": 5.617, "beta": 90.02}, "sites": [["Ca", "2a", 0.0194, 0, 0.4411], ["Fe", "2a", 0.0068, 0.2421, 0.9924], ["Fe", "2a", 0.4963, 0.2436, 0.5077], ["Am", "2a", 0.4869, 0.9653, 0.9288], ["O", "2a", 0.1204, 0.5014, 0.9638], ["O", "2a", 0.2056, 0.8117, 0.7184], ["O", "2a", 0.2093, 0.1927, 0.7086], ["O", "2a", 0.2957, 0.8115, 0.2084], ["O", "2a", 0.314, 0.1966, 0.192], ["O", "2a", 0.396, 0.4982, 0.451]], "relaxed_in": "r²SCAN+U (U = 2.5 eV on Fe)", "before_relaxation": {"source": "a guess, made by putting other elements into another crystal's structure, with its cell estimated from like compounds, by learned potentials and a fit to DFT's volumes", "space_group": "P-1", "cell": {"a": 5.374, "b": 5.478, "c": 7.629, "alpha": 89.73, "beta": 89.97, "gamma": 89.93}, "sites": [["Ca", "2i", 0.0148, 0.5507, 0.257], ["Fe", "1a", 0, 0, 0], ["Fe", "1b", 0, 0, 0.5], ["Fe", "1e", 0.5, 0.5, 0], ["Fe", "1h", 0.5, 0.5, 0.5], ["Am", "2i", 0.4897, 0.0534, 0.2533], ["O", "2i", 0.0806, 0.0248, 0.7644], ["O", "2i", 0.2095, 0.2905, 0.4554], ["O", "2i", 0.2285, 0.3083, 0.0555], ["O", "2i", 0.2833, 0.8169, 0.0407], ["O", "2i", 0.2983, 0.7986, 0.4642], ["O", "2i", 0.4098, 0.5118, 0.7641]]}}, "values": {"formation_energy_eV_per_atom": -2.437, "energy_above_hull_meV_per_atom": 55, "band_gap_eV": 0.96, "gap_is_direct": true, "least_direct_gap_eV": 0.96, "density_g_per_cm3": 7.06, "volume_Å3_per_atom": 11.55, "magnetic_order": "antiferromagnetic", "kind_of_order_is_decided_in_this_method": true, "net_moment_μB_per_formula_unit": 0.0, "formation_energy_with_spin_orbit_eV_per_atom": -2.473, "band_gap_with_spin_orbit_eV": 0.79, "dimensions_of_bonding": 3, "is_polar": true, "nearest_neighbours_Å": {"Fe–O": 1.95, "Am–O": 2.2, "Ca–O": 2.31}, "neighbours": {"Ca": "8 O at 2.31 to 2.83 Å [1 more O at 3.19 Å]", "Fe1 and Fe2": "6 O at 1.95 to 2.11 Å [FeO₆ octahedron, angles 82 to 96°]", "Am": "7 O at 2.20 to 2.61 Å [1 more O at 3.00 Å]", "O1, O4 and O6": "2 Fe at 1.98 to 2.09 Å, 1 Am at 2.20 to 2.24 Å and 1 Ca at 2.31 to 2.45 Å", "O2": "2 Fe at 2.05 and 2.11 Å, 1 Am at 2.25 Å and 2 Ca at 2.35 and 2.83 Å", "O3": "2 Fe at 1.95 and 1.96 Å (150° apart), 2 Ca at 2.34 and 2.79 Å and 1 Am at 2.61 Å", "O5": "2 Fe at 2.02 and 2.06 Å (147° apart), 2 Am at 2.42 and 2.49 Å and 1 Ca at 2.59 Å"}, "shortest_distances_of_other_pairs_Å": {"Fe–Am": 2.99, "Ca–Fe": 3.13, "Ca–Am": 3.72, "Fe–Fe": 3.78, "Ca–Ca": 3.9, "Am–Am": 3.93}, "lowest_mixture_of_other_formulas": [{"formula": "CaFe2O4", "space_group": "Pnma", "share_of_atoms": 0.7, "formation_energy_eV_per_atom": -2.192, "structure_is_from": "the Materials Project"}, {"formula": "AmO2", "space_group": "Fm-3m", "share_of_atoms": 0.3, "formation_energy_eV_per_atom": -3.191}], "energy_above_that_mixture_meV_per_atom": 55}, "notes_on_the_results": {"notes": ["The crystal's relaxation began in space group P-1 with 20 atoms in the primitive cell, and didn't keep that symmetry.", "Through its 8 O, Ca shares faces with 2 Fe, edges with 2 Ca, 4 Fe and 2 Am, and corners with 2 Fe and 5 Am. Through its 6 O, Fe1 shares faces with 2 Ca, edges with 3 Am, and corners with 2 Ca, 6 Fe (Fe–O–Fe 141 to 150°) and 1 Am. Through its 6 O, Fe2 shares a face with 1 Am, edges with 4 Ca and 1 Am, and corners with 6 Fe (Fe–O–Fe 144 to 150°) and 2 Am. Through its 7 O, Am shares a face with 1 Fe, edges with 2 Ca and 4 Fe, and corners with 5 Ca, 3 Fe and 2 Am.", "The formation energy is relative to fcc Ca, Fe's fitted energy, distorted double hcp Am (antiferromagnetic in r²SCAN, unlike the real metal) and O₂'s fitted energy.", "Another structure of this formula, one built by analogy with a form of CaLaFe₂O₆, in space group Pmn2_1, lies 2 meV per atom below the crystal, which counts as a tie, and has nearly the same volume.", "Occupations of the d shells' natural orbitals, out of 1 for each spin, with U = 2.5 eV on Fe: Fe1, majority 1.00 × 2, 0.99 × 2, 0.98 and minority 0.28, 0.27, 0.10 × 2, 0.09; Fe2, majority 1.00 × 2, 0.99 × 3 and minority 0.28, 0.27, 0.11, 0.10, 0.09.", "The band gap is direct, at a point near k = (0.04, 0.39, −0.15). The valence bands are as high at a point near k = (0.04, 0.42, 0.25), to within 0.01 eV. The conduction bands are as low at the zone-boundary point k = (0, 0.5, 0), to within 0.01 eV. r²SCAN puts the filled 5f levels of americium too high and the empty ones too low, so the real gap may be much wider than r²SCAN's, as it was by 1.5 to 2 eV in our tests of three dioxides. Here k is in the reciprocal axes of the conventional cell."]}, "run_times": {"relaxation_and_ground_state": ["r²SCAN+U single point, 50 runs (spin-polarised): from 23 s (20 atoms, 36 k-points) to 7.3 min (20 atoms, 392 k-points) on 16 vCPUs (Intel Xeon), summing to 1.7 h.", "r²SCAN+U single point (20 atoms, 36 k-points, spin-polarised): 77 s on 4 vCPUs (Intel Xeon).", "r²SCAN+U search for the lowest filling of the orbitals (20 atoms, 12 k-points, spin-polarised, light settings): 4.2 min on 4 vCPUs (Intel Xeon).", "r²SCAN+U relaxation, 6 runs (20 atoms, spin-polarised): from 5.0 min (180 k-points, 6 steps) to 49 min (180 k-points, 18 steps) on 16 vCPUs (Intel Xeon), summing to 94 min.", "r²SCAN+U single point with band energies, 4 runs (20 atoms, spin-polarised): from 75 s (60 k-points, bands at 25 k-points) to 3.8 min (180 k-points, bands at 120 k-points) on 16 vCPUs (Intel Xeon), summing to 12 min.", "r²SCAN+U+SOC single point with band energies, 2 runs (20 atoms, 60 k-points): 9.3 min (bands at 25 k-points) and 67 min (with a search for the band edges over many further k-points) on 16 vCPUs (Intel Xeon).", "Together these used 76 vCPU-hours."]}}